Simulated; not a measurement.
{"formula": "Ba3Fe2O5Te", "space_group": "P4/mmm", "property": "band gap", "method": {"name": "HSE06, without phonons or spin–orbit coupling", "program": "dft", "known_error": "In our tests on 44 magnetic insulators of 3d metals, HSE06 missed the measured gap, mostly an edge of absorption, by 0.7 eV on average, and was usually too wide."}, "notes": ["Whether the gap is direct is judged in the zone of the magnetic cell, which is twice as large as the crystal's primitive cell and folds its bands.", "Spin–orbit coupling, which is left out, may narrow this gap.", "In our tests on 257 tellurides, it took 0.2 eV off the gap in the median, and up to 0.6.", "HSE06 can hold up moments and open a false gap in a compound that is really a metal, as many with one d electron or a mixed valence are.", "HSE06 with spin–orbit coupling isn't set up here for magnets.", "The remaining notes are on the crystal's structure and ground state.", "The ground state's two gaps alone don't show whether spin–orbit coupling has inverted the bands.", "r²SCAN can choose the wrong magnetic order, or give one to a crystal that really has none."], "values": {"band_gap_eV": 1.21, "gap_type": "indirect", "least_direct_gap_eV": 1.28, "band_gap_with_spin_orbit_eV": null}, "structure": {"cell": {"a": 4.048, "c": 12.009}, "sites": [["Ba", "1a", 0, 0, 0], ["Ba", "2g", 0, 0, 0.3276], ["Fe", "2h", 0.5, 0.5, 0.156], ["O", "1c", 0.5, 0.5, 0], ["O", "4i", 0, 0.5, 0.1792], ["Te", "1d", 0.5, 0.5, 0.5]], "relaxed_in": "r²SCAN", "starting_structure": "a calculated one from the Materials Project"}, "ground_state": {"method": "r²SCAN", "program": "dft", "energy_above_hull_meV_per_atom": 29, "band_gap_eV": 0.52, "band_gap_with_spin_orbit_eV": 0.28, "magnetic_order": "antiferromagnetic"}, "run_times": {"this_property": ["HSE06 single point with band energies (22 atoms, 16 k-points, bands at 4 k-points, spin-polarised): 57 s on 16 vCPUs (AMD EPYC)."]}}